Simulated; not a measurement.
{"formula": "Y4TeSe2S", "space_group": "P2/m", "property": "optical response and colour of a metal", "method": {"name": "r²SCAN", "program": "dft", "known_error": "In our tests on 21 metals, its reflectance near 633 nm missed the measured one by 4 percentage points in the median, but by 19 to 28 in copper, TiN and AuAl₂, and in an earlier test by 38 in VN."}, "notes": ["The spectrum is that of independent particles, without local fields or spin–orbit coupling. The free electrons' damping isn't calculated, but taken as 0.1 eV. The transitions between bands are smeared by 0.1 eV, and their lifetimes, which would smooth peaks and dips, are left out.", "A reflectance is a flat surface's at normal incidence, and the colour is that of its mirror reflection in daylight. They and ε are means over polarisations. The film is free-standing and has that mean ε, and the sunlight is AM1.5G. The sphere is far smaller than the wavelength, and a value for a range is a mean over photon energy.", "The lowest plasmon is taken as the first energy at which ε₁ rises through zero with an ε₂ under 2, or under 5 if that zero is sharp. The strongest peak of energy loss can lie far higher. Over 8 eV ε₁ often grazes zero, so the plasmon can be many eV wide, and another zero could have counted. Its energy hasn't been tested against measurement."], "structure": {"cell": {"a": 7.097, "b": 4.097, "c": 7.199, "beta": 109.26}, "sites": [["Y", "2m", 0.2384, 0, 0.718], ["Y", "2n", 0.259, 0.5, 0.2855], ["Te", "1a", 0, 0, 0], ["Se", "1e", 0.5, 0.5, 0], ["Se", "1g", 0.5, 0, 0.5], ["S", "1f", 0, 0.5, 0.5]], "relaxed_in": "r²SCAN", "starting_structure": "a calculated one from the Alexandria database"}, "values": {"unscreened_plasma_energy_of_free_electrons_eV": 3.25, "least_unscreened_plasma_energy_over_polarisations_eV": 2.07, "polarisation_of_plasmon_and_onset": "in the direction in which the crystal conducts best", "lowest_plasmon_eV": 16.77, "interband_onset_eV": null, "reflectance_percent": {"450 nm": 22, "550 nm": 50, "633 nm": 61, "650 nm": 63}, "permittivity_at_633_nm": {"ε1": -6.1, "ε2": 8.4}, "interband_ε2": {"0.5 eV": 79, "0.75 eV": 26, "1 eV": 11, "1.25 eV": 10, "1.5 eV": 18, "2 eV": 7.7, "3 eV": 2.5, "5 eV": 7.2}, "plasmonic_quality_−ε1/ε2_at_633_nm": 0.72, "colour_CIELAB": {"L*": 76, "a*": -1, "b*": 33, "C*": 33}, "sunlight_absorbed_by_an_opaque_piece_percent": 44, "daylight_through_a_10_nm_film_percent": 55, "width_of_hyperbolic_range_eV": 0.69, "absorption_of_a_small_sphere_in_water_um2_per_um3": {"400 to 700 nm": 38, "700 to 1350 nm": 6.9}, "mean_interband_ε2_from_800_to_2500_nm": 23}, "ground_state": {"method": "r²SCAN", "program": "dft", "energy_above_hull_meV_per_atom": 60, "magnetic_order": "none"}, "notes_on_the_results": {"notes": ["The free electrons' plasma energy is 3.25 eV (3.7 along a, 3.7 along b and 2.1 perpendicular to the ab plane). The plasmon is given for light polarised in the direction in which the crystal conducts best. That polarisation's ε₁ first rises through zero at 2.66 eV, but with an ε₂ of 2.2 that is too damped to count as a plasmon. With such a loss a zero counts only if its width is under a fifth of its energy, and this one's width is 0.72 eV. The lowest zero that is sharp, or has little loss, is the plasmon at 16.77 eV.", "Up to 8 eV, the mean ε₂ of the transitions between bands has local peaks of 20 at 1.6 eV and 7.6 at 5.6 eV. For light polarised in the direction in which the crystal conducts best, the ε₂ of the transitions between bands is already over 1 at 0.3 eV, the lowest energy that is looked at, so no onset is given. A clear window, in which it stays under 1 just above the plasmon, is looked for only where the plasmon lies under 5 eV.", "At 633 nm, depending on the polarisation, the reflectance runs from 60 to 63%, a contrast of 2 points by the unrounded values.", "Between 0.5 and 5 eV, a small sphere of it in water absorbs with its most prominent peak at 2.32 eV, where its cross-section for each volume is 53 μm² per μm³ and ε is −2.1 + 3.1i for the polarisation that absorbs most. The sphere's plasmon needs ε₁ near −3.5 and a small ε₂.", "From 0.72 eV to 1.41 eV the crystal is hyperbolic: ε₁ is negative for one polarisation and positive for another, and in both larger in size than ε₂. The loss matters least at 1.12 eV, where ε is −23 + 11i along b and 24 + 9.0i perpendicular to the ab plane. Its lower end is set by the positive ε₁, and just beyond it ε is 6.8 + 6.9i perpendicular to the ab plane. Its upper end is set by the positive ε₁, and just beyond it ε is 29 + 30i perpendicular to the ab plane."]}, "run_times": {"this_property": ["r²SCAN single point with independent-particle optics (8 atoms, 324 k-points, 127 bands, k·p interpolation between the k-points): 2.4 min on 4 vCPUs (AMD EPYC)."]}}